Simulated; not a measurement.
{"material": "amorphous Si₈₉Al₁₁ oxynitride with 39% N", "nominal_atomic_percent": {"Al": 4.19, "N": 24.16, "O": 37.79, "Si": 33.87}, "how_its_cells_were_made": "The learned potential PET-MAD-S 1.6 cooled 6 melts of about 100 atoms (starting temperature 3800 to 4400 K) at 84 to 96 K/ps, with its pressure corrected to DFT's, to 45% of their starting temperature, and then to 300 K in a few ps. VASP, in r²SCAN+rVV10 without spin, then relaxed each glass's atoms and volume at 0 K. Springs kept the hot anions from pairing. So fast a quench leaves more disorder than a real glass has, and the composition may really crystallise or unmix.", "cell": "Number 4 of 6. One cell's values scatter about the glass's.", "atoms_in_the_cell": {"Al": 4, "N": 24, "O": 38, "Si": 34}, "structure": {"method": "A learned potential's quench, last relaxed in r²SCAN+rVV10 by our DFT code.", "cubic_cell_side_angstrom": 10.793, "positions_angstrom": {"Al": [[7.1, 2.61, 3.35], [5.38, 5.1, 8.64], [10.62, 5.82, 6.87], [6.89, 8.79, 9.27]], "N": [[0.26, 6.94, 2.62], [1.06, 6.36, 5.52], [9.67, 1.76, 6.07], [3.0, 8.97, 2.21], [1.57, 0.64, 7.0], [1.36, 5.17, 0.35], [7.1, 4.27, 8.35], [1.1, 2.96, 5.35], [8.39, 2.24, 2.09], [8.2, 1.99, 9.89], [0.37, 2.38, 2.55], [3.13, 3.29, 3.38], [0.49, 6.12, 8.58], [5.78, 8.88, 0.04], [2.85, 6.2, 3.09], [3.69, 4.56, 9.54], [3.68, 6.86, 0.52], [9.52, 4.43, 6.71], [7.22, 5.53, 5.61], [5.56, 1.66, 3.6], [0.6, 10.5, 2.99], [9.25, 3.84, 4.16], [6.97, 4.41, 2.98], [1.54, 8.63, 7.62]], "O": [[9.5, 4.3, 9.77], [4.81, 5.21, 4.44], [1.27, 8.84, 4.8], [9.97, 0.42, 8.31], [9.87, 0.6, 0.75], [8.08, 7.55, 9.67], [6.2, 8.87, 7.68], [1.07, 3.55, 9.11], [6.98, 4.18, 0.2], [4.9, 5.37, 7.02], [5.59, 6.61, 9.49], [10.26, 10.18, 5.8], [7.94, 10.15, 9.5], [2.97, 2.92, 7.54], [0.89, 4.68, 3.4], [7.65, 0.72, 4.55], [2.97, 2.05, 10.1], [7.3, 2.94, 5.88], [10.5, 8.6, 9.76], [9.03, 8.38, 1.36], [5.68, 10.09, 5.3], [2.75, 10.36, 9.34], [8.49, 6.56, 3.38], [5.14, 7.58, 5.64], [10.26, 7.66, 6.95], [4.38, 0.27, 0.66], [3.81, 9.7, 6.94], [9.48, 8.84, 3.88], [6.29, 6.51, 1.28], [3.59, 1.74, 5.49], [3.1, 0.63, 3.32], [5.92, 9.92, 2.71], [7.53, 0.8, 7.37], [7.01, 0.41, 0.89], [4.69, 4.57, 1.75], [9.81, 4.55, 1.64], [1.81, 0.41, 1.03], [10.05, 6.44, 0.19]], "Si": [[0.26, 0.86, 1.78], [8.4, 0.67, 8.77], [3.94, 1.87, 3.91], [2.47, 10.07, 7.74], [7.97, 3.72, 9.73], [2.97, 5.45, 10.73], [10.63, 0.58, 6.85], [8.0, 5.18, 4.07], [10.75, 9.72, 4.34], [2.28, 2.08, 6.35], [9.3, 7.83, 10.63], [3.09, 7.42, 1.99], [6.33, 4.9, 1.52], [1.26, 6.19, 3.85], [0.3, 7.81, 8.49], [8.32, 1.3, 0.69], [3.92, 4.81, 3.19], [5.76, 10.2, 1.07], [5.52, 5.99, 5.7], [0.24, 4.85, 9.66], [6.15, 0.09, 4.01], [1.45, 3.19, 3.66], [2.26, 10.34, 2.54], [2.67, 3.27, 9.07], [10.14, 3.3, 5.58], [7.99, 1.47, 5.99], [0.98, 7.96, 6.13], [0.09, 5.73, 1.39], [9.64, 3.25, 2.57], [3.05, 0.54, 10.6], [5.39, 7.26, 0.13], [7.75, 4.35, 6.77], [9.47, 7.69, 2.77], [5.23, 9.02, 6.44]]}}, "density": {"method": "The volume that VASP's r²SCAN+rVV10 gave after the learned potential's quench.", "known_error": "It was 4% from the measured density (root mean square) in 45 oxide glasses and dense films.", "g_per_cm3": 2.65}, "thermal_conductivity": {"method": "Calculated by the harmonic theory of Allen and Feldman, in r²SCAN+rVV10 without spin, by our plane-wave PAW DFT code. That relaxed the cell's atoms again at its volume, to 0.003 eV/Å, and found its force constants by perturbation theory, at 500 eV and Γ. They were interpolated to 4×4×4 wavevectors, with the long-ranged forces of the Born charges. A mode's diffusivity sums its couplings to the others by the heat flux, and we gave that sum's delta function a Gaussian's standard deviation of 1.6 meV, which is four spacings of the lower half of the modes. The modes have Bose–Einstein statistics, and the structure is frozen at every temperature. Anharmonicity, the long free paths of sound waves, any electrons' heat and a film's interfaces are left out.", "known_error": "It usually reads low, and it failed its check on films. For about 55 bulk oxide glasses at room temperature, it gave a median 0.8 of the measured value, and 0.65 to 1.1 for eight in ten. About a quarter of those were measured as diffusivities, which we multiplied by our own heat capacities. For 19 oxide and nitride films the median was 0.8 too, but that range was 0.5 to 1.6, and it predicted the changes between one laboratory's films no better than assuming none. In–Zn and In–Ga–Zn oxides read 0.45 to 0.75, and no oxide of Hf or Zr could be checked. Other temperatures are nearly unchecked, and the cold values can be much lower still, as Si₃N₄'s was at 100 K.", "at_300_k_w_per_m_k": 1.19, "along_x_y_and_z_at_300_k_w_per_m_k": [1.06, 1.17, 1.33], "by_temperature_w_per_m_k": {"100 K": 0.506, "150 K": 0.761, "200 K": 0.948, "250 K": 1.08, "300 K": 1.19, "400 K": 1.33, "500 K": 1.41, "600 K": 1.47}}, "dielectric_response": {"method": "Perturbation theory in r²SCAN+rVV10 by our DFT code, on a shifted 2×2×2 mesh, with the ions' part from the harmonic modes at Γ. One soft mode can dominate that part in a cell.", "known_error": "These weren't themselves checked against measurements. In 356 oxide cells both constants were a median 2% above those of a method in VASP, whose static constant erred by about 25% against measured oxides. That one was 1.6 to 1.8 times too high for five of nine films with much La or Zr, and only 0.4 to 0.6 of the four highest measured constants, those of Nb₂O₅, SrTa₂O₆, LaLuO₃ and a bismuth borate.", "electronic_dielectric_constant": 2.9, "static_dielectric_constant": 6.56, "mean_born_charges_e": {"Al": 2.76, "N": -2.15, "O": -1.83, "Si": 3.25}}, "run_times": ["r²SCAN+rVV10 relaxation, perturbation theory with a field and Allen–Feldman sums in our DFT code (100 atoms): 394 s on 16 vCPUs (AMD EPYC)."]}